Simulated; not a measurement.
{"formula": "SmCrO3", "space_group": "Pnma", "property": "formation and cohesive energy", "units": {"formation energy": "eV per atom"}, "notes": ["These energies are for 0 K, without zero-point motion, and without spin–orbit coupling unless their method names it.", "The starting structure is a calculated one from the Materials Project, with 20 atoms in the primitive cell.", "Our PAW files hold the 4f electrons of Sm in the core, as those of a trivalent ion, so its 4f moments and levels are left out unless a method treats that shell by name.", "The ground states with a U are in r²SCAN+U (U = 1 eV on Cr) and PBE+U (U = 2.8 eV on Cr).", "Each ground state has the lowest of a few collinear magnetic orders, which needn't be the real crystal's.", "A method without structure_from relaxed the crystal itself. Its time sums all of its runs on this crystal, with any search of magnetic orders. A method with structure_from starts from that ground state, whose runs its time leaves out, and so does one with relaxed_again_from, which then relaxes the crystal by its own method. Runs on elements and free atoms, which many crystals share, are mostly left out too. Machines differ, so like runs' times can differ severalfold. K-points are counted before symmetry."], "calculated": {"the local density approximation": [{"method": "LDA", "program": "our DFT code", "notes": ["Its PAW files were made for PBE, and in tests two programs' LDA formation energies typically differed by 0.01 eV per atom, and by 0.02 in oxides."], "values": {"formation energy": -3.063}, "magnetic_order": "antiferromagnetic", "vCPU_hours": 3.0, "longest_run": "Our DFT code, LDA relaxation (40 atoms, 24 k-points, spin-polarised, 6 steps): 3.8 min on 16 vCPUs (Intel Xeon)"}], "GGAs": [{"method": "BLYP", "program": "our DFT code", "values": {"formation energy": -2.877}, "magnetic_order": "antiferromagnetic", "vCPU_hours": 1.1, "longest_run": "Our DFT code, BLYP relaxation (20 atoms, 36 k-points, spin-polarised, 7 steps): 2.1 min on 4 vCPUs (Intel Xeon)"}, {"method": "PBE", "program": "our DFT code", "values": {"formation energy": -2.749}, "magnetic_order": "antiferromagnetic", "vCPU_hours": 1.8, "longest_run": "Our DFT code, PBE relaxation (40 atoms, 24 k-points, spin-polarised, 6 steps): 2.9 min on 16 vCPUs (Intel Xeon)"}, {"method": "PBEsol", "program": "our DFT code", "values": {"formation energy": -2.83}, "magnetic_order": "antiferromagnetic", "vCPU_hours": 2.0, "longest_run": "Our DFT code, PBEsol single point (40 atoms, 36 k-points, spin-polarised, light settings): 65 s on 4 vCPUs (Intel Xeon)"}, {"method": "revPBE", "program": "our DFT code", "values": {"formation energy": -2.597}, "magnetic_order": "antiferromagnetic", "vCPU_hours": 1.4, "longest_run": "Our DFT code, revPBE relaxation (20 atoms, 36 k-points, spin-polarised, 7 steps): 2.1 min on 4 vCPUs (Intel Xeon)"}, {"method": "RPBE", "program": "our DFT code", "values": {"formation energy": -2.583}, "magnetic_order": "antiferromagnetic", "vCPU_hours": 1.3, "longest_run": "Our DFT code, RPBE relaxation (20 atoms, 36 k-points, spin-polarised, 7 steps): 2.1 min on 4 vCPUs (Intel Xeon)"}], "GGAs with dispersion forces": [{"method": "BEEF-vdW", "program": "VASP 6.6.1", "values": {"formation energy": -2.811}, "magnetic_order": "antiferromagnetic"}, {"method": "optB86b-vdW", "program": "VASP 6.6.1", "values": {"formation energy": -2.973}, "magnetic_order": "antiferromagnetic"}, {"method": "optB88-vdW", "program": "VASP 6.6.1", "values": {"formation energy": -3.064}, "magnetic_order": "antiferromagnetic"}, {"method": "PBE+D3", "program": "our DFT code", "values": {"formation energy": -2.821}, "magnetic_order": "antiferromagnetic", "vCPU_hours": 1.7, "longest_run": "Our DFT code, PBE+D3 relaxation (20 atoms, 36 k-points, spin-polarised, 6 steps): 93 s on 4 vCPUs (Intel Xeon)"}, {"method": "rev-vdW-DF2", "program": "VASP 6.6.1", "values": {"formation energy": -2.954}, "magnetic_order": "antiferromagnetic"}, {"method": "revPBE+D3", "program": "our DFT code", "values": {"formation energy": -2.738}, "magnetic_order": "antiferromagnetic", "vCPU_hours": 1.5, "longest_run": "Our DFT code, revPBE+D3 relaxation (20 atoms, 36 k-points, spin-polarised, 6 steps): 99 s on 4 vCPUs (Intel Xeon)"}, {"method": "rVV10", "program": "VASP 6.6.1", "values": {"formation energy": -2.976}, "magnetic_order": "antiferromagnetic"}, {"method": "vdW-DF-cx", "program": "VASP 6.6.1", "values": {"formation energy": -2.917}, "magnetic_order": "antiferromagnetic"}, {"method": "vdW-DF2", "program": "VASP 6.6.1", "values": {"formation energy": -3.103}, "magnetic_order": "antiferromagnetic"}, {"method": "vdW-DF3-opt2", "program": "VASP 6.6.1", "values": {"formation energy": -2.99}, "magnetic_order": "antiferromagnetic"}], "meta-GGAs": [{"method": "LAK", "program": "VASP 6.6.1", "values": {"formation energy": -3.199}, "magnetic_order": "antiferromagnetic"}, {"method": "MS2", "program": "VASP 6.6.1", "values": {"formation energy": -3.014}, "magnetic_order": "antiferromagnetic"}, {"method": "revTPSS", "program": "VASP 6.6.1", "notes": ["In our tests this functional took one or more elements, which it isn't run on, to energies that seem too low by over 0.1 eV per atom. A compound could do the same."], "values": {"formation energy": -2.851}, "magnetic_order": "antiferromagnetic"}, {"method": "r²SCAN", "program": "our DFT code", "values": {}, "magnetic_order": "antiferromagnetic", "vCPU_hours": 1.3, "longest_run": "Our DFT code, r²SCAN single point (40 atoms, 18 k-points, spin-polarised, light settings): 46 s on 4 vCPUs (AMD EPYC)"}, {"method": "r²SCAN", "program": "VASP 6.6.1", "values": {}, "magnetic_order": "antiferromagnetic"}, {"method": "r²SCAN+D3", "program": "our DFT code", "values": {}, "magnetic_order": "antiferromagnetic", "vCPU_hours": 1.4, "longest_run": "Our DFT code, r²SCAN+D3 single point (40 atoms, 18 k-points, spin-polarised, light settings): 1.7 min on 4 vCPUs (Intel Xeon)"}, {"method": "r²SCAN+D4", "program": "our DFT code", "values": {}, "magnetic_order": "antiferromagnetic", "vCPU_hours": 1.3, "longest_run": "Our DFT code, r²SCAN+D4 single point (40 atoms, 18 k-points, spin-polarised, light settings): 1.9 min on 4 vCPUs (Intel Xeon)"}, {"method": "r²SCAN+rVV10", "program": "our DFT code", "values": {}, "magnetic_order": "antiferromagnetic", "vCPU_hours": 2.0, "longest_run": "Our DFT code, r²SCAN+rVV10 single point (20 atoms, 200 k-points, spin-polarised): 52 s on 16 vCPUs (Intel Xeon)"}, {"method": "SCAN", "program": "VASP 6.6.1", "values": {"formation energy": -3.237}, "magnetic_order": "antiferromagnetic"}], "functionals with a Hubbard U": [{"method": "PBE+U", "program": "our DFT code", "is_fitted_to_such_measurements": true, "notes": ["The reference energies of O₂, F₂, Cl₂ and each metal with a U, and most values of U, were fitted to measured formation enthalpies, which may have included this crystal's."], "values": {"formation energy": -3.096}, "magnetic_order": "antiferromagnetic", "vCPU_hours": 1.4, "longest_run": "Our DFT code, PBE+U relaxation (20 atoms, 36 k-points, spin-polarised, 6 steps): 2.0 min on 4 vCPUs (Intel Xeon)"}, {"method": "r²SCAN+U", "program": "our DFT code", "is_fitted_to_such_measurements": true, "notes": ["The reference energies of O₂, F₂, Cl₂ and each metal with a U, and most values of U, were fitted to measured formation enthalpies, which may have included this crystal's."], "values": {}, "magnetic_order": "antiferromagnetic", "vCPU_hours": 1.5, "longest_run": "Our DFT code, r²SCAN+U single point (40 atoms, 18 k-points, spin-polarised, light settings): 80 s on 4 vCPUs (Intel Xeon)"}], "hybrid functionals": [{"method": "B3LYP", "program": "our DFT code", "values": {"formation energy": -3.176}, "magnetic_order": "antiferromagnetic", "vCPU_hours": 10, "longest_run": "Our DFT code, B3LYP relaxation (20 atoms, 24 k-points, spin-polarised, 6 steps): 10 min on 16 vCPUs (AMD EPYC)"}, {"method": "HSE06", "program": "our DFT code", "values": {}, "magnetic_order": "antiferromagnetic", "vCPU_hours": 8.4, "longest_run": "Our DFT code, HSE06 relaxation (20 atoms, 24 k-points, spin-polarised, 4 steps): 6.7 min on 16 vCPUs (Intel Xeon)"}, {"method": "HSE06+D3", "program": "our DFT code", "values": {"formation energy": -3.138}, "magnetic_order": "antiferromagnetic", "vCPU_hours": 10, "longest_run": "Our DFT code, HSE06+D3 relaxation (20 atoms, 24 k-points, spin-polarised, 6 steps): 10 min on 16 vCPUs (Intel Xeon)"}, {"method": "HSEsol", "program": "our DFT code", "values": {"formation energy": -3.148}, "magnetic_order": "antiferromagnetic", "vCPU_hours": 11, "longest_run": "Our DFT code, HSEsol relaxation (20 atoms, 24 k-points, spin-polarised, 6 steps): 14 min on 16 vCPUs (AMD EPYC)"}, {"method": "PBE0", "program": "our DFT code", "values": {}, "magnetic_order": "antiferromagnetic", "vCPU_hours": 11, "longest_run": "Our DFT code, PBE0 relaxation (20 atoms, 24 k-points, spin-polarised, 4 steps): 7.7 min on 16 vCPUs (Intel Xeon)"}, {"method": "r²SCAN0", "program": "our DFT code", "values": {}, "magnetic_order": "antiferromagnetic", "vCPU_hours": 9.8, "longest_run": "Our DFT code, r²SCAN0 relaxation (20 atoms, 24 k-points, spin-polarised, 6 steps): 8.9 min on 16 vCPUs (AMD EPYC)"}, {"method": "r²SCANh", "program": "our DFT code", "values": {}, "magnetic_order": "antiferromagnetic", "vCPU_hours": 8.6, "longest_run": "Our DFT code, r²SCANh relaxation (20 atoms, 24 k-points, spin-polarised, 4 steps): 7.0 min on 16 vCPUs (AMD EPYC)"}]}, "without_a_value": [{"methods": ["AM05 in VASP"], "why": "It ran, and gave no value of this that we count. Its report says: Elemental O couldn't be calculated in AM05, so there is no formation energy."}, {"methods": ["OFR2 in VASP"], "why": "Our set-up doesn't run it."}]}